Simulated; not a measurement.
{"formula": "C12H17Cl2NO4", "space_group": "P-1", "property": "effective masses", "method": {"name": "r²SCAN+rVV10 without spin–orbit coupling or phonons, as the bare bands' conductivity masses, averaged over each edge's carriers at 300 K", "program": "The DFT code and BoltzTraP2 26.3.1"}, "notes": ["A carrier's mass is the harmonic mean over directions.", "The distance to the next band is the least at one k-point, among the states within 0.1 eV of the edge.", "A density-of-states mass gives the effective density of states at 300 K, and can lie under the conductivity mass where a band isn't parabolic.", "Values are capped at 50 mₑ. A heavier mass is only rough, and the interpolation's noise can make it far too light.", "Coordinates of k are in the reciprocal axes of the conventional cell."], "caution": "The crystal's structure or ground state is in some doubt; see the notes after the results.", "values": {"electron_mass_mₑ": 6.6, "electron_masses_by_direction_mₑ": {"along b": 2.4, "at 14° from a": 26, "normal to the ab plane": "over 50"}, "electron_density_of_states_mass_mₑ": 7.7, "effective_density_of_conduction_states_at_300_K_per_cm3": 5.3e+20, "conduction_bottom_at": "zone-boundary point k = (−0.5, 0.5, 0.5)", "distance_to_the_next_conduction_band_eV": 0.23, "hole_mass_mₑ": 13, "hole_masses_by_direction_mₑ": {"at 5° from [111]": 6.1, "at 16° from [1−10]": 24, "at 2° from [11−1]": 44}, "hole_density_of_states_mass_mₑ": 8.6, "effective_density_of_valence_states_at_300_K_per_cm3": 6.4e+20, "valence_top_at": "zone-boundary point k = (0, 0.5, −0.5)", "distance_to_the_next_valence_band_eV": 0.05}, "structure": {"cell": {"a": 7.501, "b": 9.387, "c": 10.991, "alpha": 101.77, "beta": 107.04, "gamma": 105.47}, "sites": [["C", "2i", 0.0055, 0.4173, 0.2965], ["C", "2i", 0.0342, 0.8038, 0.6127], ["C", "2i", 0.0517, 0.7787, 0.0865], ["C", "2i", 0.0933, 0.7373, 0.7141], ["C", "2i", 0.143, 0.297, 0.5121], ["C", "2i", 0.1462, 0.2249, 0.9035], ["C", "2i", 0.1839, 0.5183, 0.4278], ["C", "2i", 0.24, 0.9179, 0.3309], ["C", "2i", 0.242, 0.4486, 0.5309], ["C", "2i", 0.3211, 0.0731, 0.3108], ["C", "2i", 0.3484, 0.6137, 0.1027], ["C", "2i", 0.385, 0.7664, 0.2013], ["H", "2i", 0.0342, 0.6756, 0.0107], ["H", "2i", 0.1226, 0.8794, 0.0605], ["H", "2i", 0.1018, 0.9047, 0.3482], ["H", "2i", 0.1298, 0.6821, 0.2374], ["H", "2i", 0.12, 0.1172, 0.5701], ["H", "2i", 0.1379, 0.1173, 0.8376], ["H", "2i", 0.2038, 0.3206, 0.8673], ["H", "2i", 0.2108, 0.0954, 0.2341], ["H", "2i", 0.253, 0.2441, 0.0026], ["H", "2i", 0.2579, 0.5175, 0.1245], ["H", "2i", 0.2771, 0.6077, -0.0008], ["H", "2i", 0.3437, 0.9037, 0.4164], ["H", "2i", 0.3665, 0.1645, 0.4043], ["H", "2i", 0.4552, 0.8656, 0.1733], ["H", "2i", 0.4539, 0.0861, 0.2861], ["H", "2i", 0.4798, 0.776, 0.301], ["H", "2i", 0.4911, 0.5989, 0.115], ["O", "2i", 0.0355, 0.5177, 0.7904], ["O", "2i", 0.1125, 0.9404, 0.6158], ["O", "2i", 0.1988, 0.2293, 0.6026], ["O", "2i", 0.2686, 0.6528, 0.437], ["N", "2i", 0.1963, 0.7807, 0.2146], ["Cl", "2i", 0.2956, 0.8525, 0.8589], ["Cl", "2i", 0.4442, 0.558, 0.6746]], "relaxed_in": "r²SCAN+rVV10", "starting_structure": "a measured one from the Crystallography Open Database"}, "ground_state": {"method": "r²SCAN+rVV10", "program": "dft", "energy_above_hull_meV_per_atom": 237, "magnetic_order": "none"}, "notes_on_the_results": {"notes": ["Electrons, whose edge lies at the zone-boundary point k = (−0.5, 0.5, 0.5): 2.42 mₑ along b, 26.3 at 14° from a and 2500 normal to the ab plane, with a harmonic mean of 6.65. Their density-of-states mass, with all bands and valleys, is 7.68 mₑ. At the edge's own wavevector, the next band lies 0.44 eV higher. Among the states within 0.1 eV of the edge, that vertical distance falls to about 0.23 eV.", "The remaining notes are on the crystal's structure and ground state.", "Its volume ends 5% smaller than in the measured structure from which it began. The calculation leaves out thermal and zero-point expansion.", "In our tests on crystals of molecules, so narrow a gap in r²SCAN+rVV10 was typically 25 to 40% narrower than HSE06's, which may itself be too narrow."], "on_the_method": {"known_error": "We have no test on crystals of molecules or on bands as narrow as its electrons' and holes', whose masses depend strongly on the functional, and whose real carriers often hop as small polarons."}}, "run_times": {"this_property": ["r²SCAN+rVV10 single point with band energies, 4 runs (72 atoms, 18 k-points): from 22 s (bands at 50 k-points) to 71 s (bands at 295 k-points) on 16 vCPUs (Intel Xeon), summing to 3.6 min.", "BoltzTraP2, band interpolation and Boltzmann transport (72 atoms, 4 bands, 305 irreducible k-points): 3 s on 4 vCPUs (AMD EPYC).", "Together these used 59 vCPU-minutes."]}}